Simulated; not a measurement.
{"fragment": "ring-C5", "formula": "C5", "abbreviations": {"ring-C5": "a ring of bare carbon atoms, C5"}, "face": "Ir(111)", "about": "Part of a survey of atoms and small clusters of C, B, Si and P, some with N or O, which a precursor or co-reactant might leave in the thermal atomic layer deposition of Ir on itself. The slab was cut from the crystal at rev-vdW-DF2's lattice (a = 3.859 Å), and is 11.1 Å thick, with its lowest 67% of atoms held. In rev-vdW-DF2's tests of this slab with Cl, CO and an adatom, a finer k-mesh than the energies' moved an energy of adsorption by up to 0.02 eV (1.0%), a wider cell (where the site was the same) by 0.05 eV (2.3%), and more held layers by 0.06 eV (2.9%), where the percentages are of those energies' mean size.", "method": "Plane-wave PAW DFT. rev-vdW-DF2 made the structures and vibrations, from starts that learned potentials proposed, and r²SCAN+rVV10, optB88-vdW and RPBE are single points on those structures. optB88-vdW is close kin to rev-vdW-DF2, so their agreement shows little, and RPBE has no dispersion, so it binds large fragments too weakly. A star marks what is adsorbed. Each fragment is alone in its cell on a clean face, where a film that grows is crowded and rough. Energies are electronic, with no zero-point energy unless they say so. The slab is Ir96, with its lowest 64 atoms held, in a cell of 1.03 nm² by 27.5 Å, with a dipole correction. Its k-mesh is 2×2 shifted for structures and 3×3 shifted for energies, which are extrapolated from a Gaussian smearing of 0.2 eV. Each energy had a search for lower electronic states. rev-vdW-DF2's also tested for a magnet, and the other methods have spin only where it found one. Free molecules and solids were relaxed in rev-vdW-DF2 too, in cells and meshes of their own, and each method has one cutoff for them and the slab. Atoms count as bonded within 1.22 times the sum of their covalent radii plus 0.1 Å, and hollows of different stacking aren't told apart. Wavenumbers are with the slab held still, so by the reduced mass the stretch of a bond to one of its atoms is too low, by up to about half where that atom is much the lighter.", "search": "The learned potential PET-MAD relaxed 112 starts, which were made by docking it at random sites. It then tried 96 changes to the lowest. Another learned potential relaxed 144 more starts. DFT relaxed 3 of the proposed structures.", "known_errors": ["Against 9 binding energies of H, O and small molecules on Ru, Rh and Ir, derived from measurements, the mean absolute error was 0.33 eV (29% of the mean size) in rev-vdW-DF2, 0.49 (43%) in r²SCAN+rVV10, 0.33 (29%) in optB88-vdW and 0.29 (25%) in RPBE. In rev-vdW-DF2, all of them were too strong. RPBE's error is mostly that of NH₃ and two alkanes, which it binds too weakly or not at all. In rev-vdW-DF2, 7 differences between them of over 0.2 eV (0.61 on average) were 25% off, and 100% had the right sign. So rev-vdW-DF2 missed our pass mark (0.2 eV and 25%, with differences under 50% off and 85% right in sign). Trends between faces are barely tested. No measured case had a halogen, a precursor or a large ligand, or was on Mo or a compound.", "No measured case had B, Si, P, a bare cluster or a C–C scission, and the error in an energy of formation grows with each atom.", "A random 75 early fragments were searched again, about three times as hard and from another seed. In rev-vdW-DF2 that found a state over 0.1 eV lower (3% of a mean formation energy) in 6 of them, by at most 0.8 eV. The larger ones among them had had about 50 to 65 starts on PET-MAD, where later ones have 112."], "first_starts_that_became_something_else_on_PET-MAD": {"CCCCC*": 12, "[C][C]1[C]2[C][C]12*": 4, "CC(C)CC*": 4, "[C]1[C][C]2[C][C]12*": 3}, "formation_energy_eV": {"reaction": "5 CH4(g) → ring-C5* + 10 H2(g)", "rev-vdW-DF2": 10.21, "r²SCAN+rVV10": 10.96, "optB88-vdW": 10.5, "RPBE": 11.84, "range": "1.63 eV, 15% of their mean size (0.75 eV without RPBE)", "signs": "agree"}, "formation_energy_per_atom_eV": {"rev-vdW-DF2": 2.04, "r²SCAN+rVV10": 2.19, "optB88-vdW": 2.1, "RPBE": 2.37}, "in_rev-vdW-DF2": {"bonded": "C to 2 Ir (×5)", "bonds_to_the_slab_Å": {"C1–Ir(s)": [2.06, 2.19], "C2–Ir(s)": [2.09, 2.18], "C3–Ir(s)": [2.1, 2.22], "C4–Ir(s)": [2.06, 2.17], "C5–Ir(s)": [2.02, 2.23]}, "own_bonds_Å": {"C1–C2": 1.49, "C2–C3": 1.6, "C3–C4": 1.5, "C1–C5": 1.47, "C4–C5": 1.47}, "bader_charge_e": -1.02, "bader_charges_e": {"C1": -0.19, "C2": -0.23, "C3": -0.24, "C4": -0.19, "C5": -0.18}, "work_function_eV": {"clean": 5.75, "with_it": 5.63}, "d_band_centre_of_the_bonded_atoms_when_clean_eV": -2.13, "largest_move_of_a_slab_atom_Å": 0.21, "wavenumbers_cm-1": "259 279 344 492 519 522 579 619 670 740 808 930 953 1014 1063", "poses_and_their_eV_above_it_on_the_structures_mesh": [["C to 2 Ir (×5)", 0.0], ["C to 2 Ir (×5)", 0.03]], "structure_Å": "C1 0.00 0.00 1.61; C2 1.06 -1.05 1.62; C3 2.46 -0.27 1.62; C4 2.09 1.18 1.62; C5 0.63 1.33 1.60; Ir(s) -1.43 -0.04 0.13; Ir(s) 1.34 0.10 -0.11; Ir(s) 0.15 -2.40 0.17; Ir(s) 4.11 -0.11 0.15; Ir(s) 2.83 2.41 0.15; Ir(s) -0.04 2.49 0.09"}, "run_times": ["a search for a fragment's poses with the learned potential PET-MAD (101 atoms): 503 s on 16 vCPUs (AMD EPYC).", "relaxations with a learned potential, and not DFT (101 atoms): 16 s on one shared H100.", "rev-vdW-DF2 relaxation of a slab, 4 runs (96 to 101 atoms): 58 to 731 s each on 16 vCPUs (AMD EPYC, Intel Xeon).", "rev-vdW-DF2 single point on a slab, with a search for lower electronic states, 3 runs (96 to 101 atoms): 30 to 997 s each on 16 vCPUs (AMD EPYC, Intel Xeon).", "r²SCAN+rVV10 single point on a slab, with a search for lower electronic states, 2 runs (96 to 101 atoms): 206 to 347 s each on 16 vCPUs (AMD EPYC).", "optB88-vdW single point on a slab, with a search for lower electronic states, 2 runs (96 to 101 atoms): 52 to 144 s each on 16 vCPUs (AMD EPYC, Intel Xeon).", "RPBE single point on a slab, with a search for lower electronic states, 2 runs (96 to 101 atoms): 39 to 125 s each on 16 vCPUs (AMD EPYC, Intel Xeon).", "rev-vdW-DF2 force constants of an adsorbate by finite differences in the DFT code (101 atoms): 812 s on 16 vCPUs (AMD EPYC)."]}